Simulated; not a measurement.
{"material": "amorphous Sm₀.₆Ti₀.₄O₁.₇ on GaN", "family": "amorphous insulators on GaN and silicon carbide", "design": {"channel": "GaN", "host": "Sm", "guest": "Ti", "share": 0.4, "nitrogen": 0}, "what": "one periodic stack of amorphous Sm₀.₆Ti₀.₄O₁.₇ and GaN(0001), with two interfaces", "formula": "Ga120Sm24Ti16H18N120O77", "method": "Quenched from the melt with the learned potential PET-MAD, and partly relaxed in r²SCAN (our DFT code) with the channel's inner planes held. The barriers use this stack's line-up, HSE06 edges for the channel, and dielectric-dependent PBE0 edges for the vibrating glass. The channel is two mirrored halves, whose backs are capped with hydrogen and face each other across a gap.", "check_against_measurements": {"summary": "Barriers for holes were compared with 18 photoemission values from three groups, mostly of simple oxides on GaN. A change of insulator within one group's values was 0.63 eV off, against 1.03 eV for predicting no change, but among the metal oxides alone it was hardly better than predicting no change. Barriers for electrons failed the same check (1.6 eV off, no better than no change), and oxynitrides, the interface's own dipole and the other properties are unchecked.", "properties": {"barrier for holes": {"bar": "missed, with an error in a change of 0.63 eV, where 0.5 was allowed and predicting no change gives 1.03", "least_change_taken_as_resolved": "0.65 eV"}}, "failed": {"barrier for electrons": "an error in a change of 1.63 eV, against a bar of 0.50 and 1.60 for predicting no change"}}, "known_limit": "Against 12 measured cases on GaN and SiC, ten of this method's conduction edges were within about 0.8 eV, as often high as low. MgO's was about 3 eV too low, and that of an oxide of Al and Ti 1.5 eV too high. So a change in the barrier for electrons between insulators was no better than predicting none. Where our DFT code holds a lanthanide's 4f shell in the core, it uses pslibrary's PAW files with an added f projector. That projector was set by agreement with VASP, so a repeat in VASP isn't wholly independent.", "caveats": ["The learned potential treated Sm as Y. DFT has Sm with its 4f shell in the core, so the edges leave out any 4f levels.", "By our own rule, a cell is partly crystallised if its cations' strongest Bragg peak is over half a perfect crystal's. Glassy ones have 0.15 to 0.4 of it, and some lie between.", "The hybrid's gaps of these glasses can miss those of real films by about 2 eV either way. Silica's is 9.9 eV against a measured 8.9 (Afanas'ev and Stesmans, 2000), and MgO's barriers on GaN are 2.3 eV for holes and 0.1 for electrons, against a measured 1.2 and 2.8 (Supardan and colleagues, 2019)."], "quench_ps": 13.8, "partly_crystallised": false, "strongest_bragg_peak_of_the_cations": 0.233, "barriers_ev": {"electrons": 1.15, "holes": 0.985}, "r2scan_gap_at_one_k_point_ev": 2.341, "largest_force_left_ev_angstrom": 0.067, "structure_from_learned_potential": {"lattice_angstrom": [[9.567, 5.524, 0.0], [-9.567, 5.524, 0.0], [0.0, 0.0, 45.896]], "sites_fractional": [["Ga", 0.9983, 0.4998, 0.6114], ["Ga", 0.1662, 0.835, 0.6114], ["Ga", 0.9937, 0.9972, 0.6135], ["Ga", 0.1681, 0.335, 0.6121], ["Ga", 0.3321, 0.665, 0.6113], ["Ga", 0.3301, 0.1647, 0.6123], ["Ga", 0.4989, 0.5, 0.6129], ["Ga", 0.6643, 0.8319, 0.6104], ["Ga", 0.4967, 0.9974, 0.6093], ["Ga", 0.6606, 0.3341, 0.6114], ["Ga", 0.8279, 0.6643, 0.6103], ["Ga", 0.8321, 0.1702, 0.6088], ["N", 0.1657, 0.6671, 0.5981], ["N", 0.332, 0.0018, 0.5966], ["N", 0.1622, 0.1641, 0.5991], ["N", 0.3328, 0.4991, 0.5974], ["N", 0.498, 0.8311, 0.5966], ["N", 0.4939, 0.3325, 0.5975], ["N", 0.661, 0.6652, 0.5968], ["N", 0.8307, 0.0003, 0.5972], ["N", 0.6632, 0.1679, 0.5974], ["N", 0.8309, 0.4975, 0.597], ["N", 0.9973, 0.8335, 0.5982], ["N", 0.0021, 0.335, 0.5972], ["Ga", 0.1668, 0.6669, 0.5552], ["Ga", 0.333, 0.0007, 0.5545], ["Ga", 0.166, 0.1661, 0.5557], ["Ga", 0.3337, 0.4998, 0.5551], ["Ga", 0.4997, 0.8325, 0.5544], ["Ga", 0.499, 0.3335, 0.5551], ["Ga", 0.6652, 0.666, 0.5547], ["Ga", 0.8335, 0.9996, 0.5548], ["Ga", 0.666, 0.1672, 0.5546], ["Ga", 0.8331, 0.4995, 0.5548], ["Ga", 0.9997, 0.8337, 0.5553], ["Ga", 0.0012, 0.3342, 0.5547], ["N", 0.0, 0.5, 0.5408], ["N", 0.1667, 0.8333, 0.5408], ["N", 0.0, 0.0, 0.5408], ["N", 0.1667, 0.3333, 0.5408], ["N", 0.3333, 0.6667, 0.5408], ["N", 0.3333, 0.1667, 0.5408], ["N", 0.5, 0.5, 0.5408], ["N", 0.6667, 0.8333, 0.5408], ["N", 0.5, 0.0, 0.5408], ["N", 0.6667, 0.3333, 0.5408], ["N", 0.8333, 0.6667, 0.5408], ["N", 0.8333, 0.1667, 0.5408], ["Ga", 0.0, 0.5, 0.4982], ["Ga", 0.1667, 0.8333, 0.4982], ["Ga", 0.0, 0.0, 0.4982], ["Ga", 0.1667, 0.3333, 0.4982], ["Ga", 0.3333, 0.6667, 0.4982], ["Ga", 0.3333, 0.1667, 0.4982], ["Ga", 0.5, 0.5, 0.4982], ["Ga", 0.6667, 0.8333, 0.4982], ["Ga", 0.5, 0.0, 0.4982], ["Ga", 0.6667, 0.3333, 0.4982], ["Ga", 0.8333, 0.6667, 0.4982], ["Ga", 0.8333, 0.1667, 0.4982], ["N", 0.1667, 0.6667, 0.4842], ["N", 0.3333, 1.0, 0.4842], ["N", 0.1667, 0.1667, 0.4842], ["N", 0.3333, 0.5, 0.4842], ["N", 0.5, 0.8333, 0.4842], ["N", 0.5, 0.3333, 0.4842], ["N", 0.6667, 0.6667, 0.4842], ["N", 0.8333, 1.0, 0.4842], ["N", 0.6667, 0.1667, 0.4842], ["N", 0.8333, 0.5, 0.4842], ["N", 0.0, 0.8333, 0.4842], ["N", 1.0, 0.3333, 0.4842], ["Ga", 0.1667, 0.6667, 0.4416], ["Ga", 0.3333, 1.0, 0.4416], ["Ga", 0.1667, 0.1667, 0.4416], ["Ga", 0.3333, 0.5, 0.4416], ["Ga", 0.5, 0.8333, 0.4416], ["Ga", 0.5, 0.3333, 0.4416], ["Ga", 0.6667, 0.6667, 0.4416], ["Ga", 0.8333, 1.0, 0.4416], ["Ga", 0.6667, 0.1667, 0.4416], ["Ga", 0.8333, 0.5, 0.4416], ["Ga", 0.0, 0.8333, 0.4416], ["Ga", 1.0, 0.3333, 0.4416], ["N", 0.0, 0.5, 0.4276], ["N", 0.1667, 0.8333, 0.4276], ["N", 0.0, 0.0, 0.4276], ["N", 0.1667, 0.3333, 0.4276], ["N", 0.3333, 0.6667, 0.4276], ["N", 0.3333, 0.1667, 0.4276], ["N", 0.5, 0.5, 0.4276], ["N", 0.6667, 0.8333, 0.4276], ["N", 0.5, 0.0, 0.4276], ["N", 0.6667, 0.3333, 0.4276], ["N", 0.8333, 0.6667, 0.4276], ["N", 0.8333, 0.1667, 0.4276], ["Ga", 0.0, 0.5, 0.385], ["Ga", 0.1667, 0.8333, 0.385], ["Ga", 0.0, 0.0, 0.385], ["Ga", 0.1667, 0.3333, 0.385], ["Ga", 0.3333, 0.6667, 0.385], ["Ga", 0.3333, 0.1667, 0.385], ["Ga", 0.5, 0.5, 0.385], ["Ga", 0.6667, 0.8333, 0.385], ["Ga", 0.5, 0.0, 0.385], ["Ga", 0.6667, 0.3333, 0.385], ["Ga", 0.8333, 0.6667, 0.385], ["Ga", 0.8333, 0.1667, 0.385], ["N", 0.1667, 0.6667, 0.371], ["N", 0.3333, 1.0, 0.371], ["N", 0.1667, 0.1667, 0.371], ["N", 0.3333, 0.5, 0.371], ["N", 0.5, 0.8333, 0.371], ["N", 0.5, 0.3333, 0.371], ["N", 0.6667, 0.6667, 0.371], ["N", 0.8333, 1.0, 0.371], ["N", 0.6667, 0.1667, 0.371], ["N", 0.8333, 0.5, 0.371], ["N", 0.0, 0.8333, 0.371], ["N", 1.0, 0.3333, 0.371], ["H", 0.3333, 1.0, 0.3488], ["H", 0.1667, 0.1667, 0.3488], ["H", 0.3333, 0.5, 0.3488], ["H", 0.5, 0.8333, 0.3488], ["H", 0.6667, 0.6667, 0.3488], ["H", 0.6667, 0.1667, 0.3488], ["H", 0.8333, 0.5, 0.3488], ["H", 0.0, 0.8333, 0.3488], ["H", 1.0, 0.3333, 0.3488], ["Ga", 0.0005, 0.4967, 0.997], ["Ga", 0.1601, 0.8234, 0.0018], ["Ga", 0.0082, 0.0004, 0.9985], ["Ga", 0.1671, 0.333, 0.9997], ["Ga", 0.3394, 0.669, 0.0026], ["Ga", 0.3361, 0.1726, 0.0004], ["Ga", 0.5021, 0.5015, 0.0008], ["Ga", 0.668, 0.8347, 0.0014], ["Ga", 0.488, 0.9953, 0.9987], ["Ga", 0.6669, 0.3312, 0.9988], ["Ga", 0.8305, 0.6617, 0.0014], ["Ga", 0.8286, 0.1599, 0.9988], ["N", 0.1659, 0.6585, 0.0142], ["N", 0.3255, 0.9988, 0.0142], ["N", 0.1675, 0.1679, 0.0141], ["N", 0.334, 0.4986, 0.0144], ["N", 0.5031, 0.8389, 0.0149], ["N", 0.5044, 0.3363, 0.0139], ["N", 0.6657, 0.6663, 0.015], ["N", 0.839, 0.9997, 0.0132], ["N", 0.6615, 0.1613, 0.0128], ["N", 0.8355, 0.4958, 0.0133], ["N", 0.9966, 0.8299, 0.0146], ["N", 0.9967, 0.3298, 0.0125], ["Ga", 0.1656, 0.6648, 0.0567], ["Ga", 0.3328, 0.0001, 0.0565], ["Ga", 0.1664, 0.1665, 0.0564], ["Ga", 0.3332, 0.4993, 0.0568], ["Ga", 0.5008, 0.8351, 0.057], ["Ga", 0.501, 0.3338, 0.0565], ["Ga", 0.6664, 0.6666, 0.0571], ["Ga", 0.835, 0.0005, 0.056], ["Ga", 0.666, 0.1657, 0.0557], ["Ga", 0.8339, 0.4989, 0.0561], ["Ga", 0.9995, 0.8335, 0.0567], ["Ga", 0.9994, 0.3333, 0.0556], ["N", 0.0, 0.5, 0.0705], ["N", 0.1667, 0.8333, 0.0705], ["N", 0.0, 0.0, 0.0705], ["N", 0.1667, 0.3333, 0.0705], ["N", 0.3333, 0.6667, 0.0705], ["N", 0.3333, 0.1667, 0.0705], ["N", 0.5, 0.5, 0.0705], ["N", 0.6667, 0.8333, 0.0705], ["N", 0.5, 0.0, 0.0705], ["N", 0.6667, 0.3333, 0.0705], ["N", 0.8333, 0.6667, 0.0705], ["N", 0.8333, 0.1667, 0.0705], ["Ga", 0.0, 0.5, 0.1132], ["Ga", 0.1667, 0.8333, 0.1132], ["Ga", 0.0, 0.0, 0.1132], ["Ga", 0.1667, 0.3333, 0.1132], ["Ga", 0.3333, 0.6667, 0.1132], ["Ga", 0.3333, 0.1667, 0.1132], ["Ga", 0.5, 0.5, 0.1132], ["Ga", 0.6667, 0.8333, 0.1132], ["Ga", 0.5, 0.0, 0.1132], ["Ga", 0.6667, 0.3333, 0.1132], ["Ga", 0.8333, 0.6667, 0.1132], ["Ga", 0.8333, 0.1667, 0.1132], ["N", 0.1667, 0.6667, 0.1271], ["N", 0.3333, 1.0, 0.1271], ["N", 0.1667, 0.1667, 0.1271], ["N", 0.3333, 0.5, 0.1271], ["N", 0.5, 0.8333, 0.1271], ["N", 0.5, 0.3333, 0.1271], ["N", 0.6667, 0.6667, 0.1271], ["N", 0.8333, 1.0, 0.1271], ["N", 0.6667, 0.1667, 0.1271], ["N", 0.8333, 0.5, 0.1271], ["N", 0.0, 0.8333, 0.1271], ["N", 1.0, 0.3333, 0.1271], ["Ga", 0.1667, 0.6667, 0.1698], ["Ga", 0.3333, 1.0, 0.1698], ["Ga", 0.1667, 0.1667, 0.1698], ["Ga", 0.3333, 0.5, 0.1698], ["Ga", 0.5, 0.8333, 0.1698], ["Ga", 0.5, 0.3333, 0.1698], ["Ga", 0.6667, 0.6667, 0.1698], ["Ga", 0.8333, 1.0, 0.1698], ["Ga", 0.6667, 0.1667, 0.1698], ["Ga", 0.8333, 0.5, 0.1698], ["Ga", 0.0, 0.8333, 0.1698], ["Ga", 1.0, 0.3333, 0.1698], ["N", 0.0, 0.5, 0.1837], ["N", 0.1667, 0.8333, 0.1837], ["N", 0.0, 0.0, 0.1837], ["N", 0.1667, 0.3333, 0.1837], ["N", 0.3333, 0.6667, 0.1837], ["N", 0.3333, 0.1667, 0.1837], ["N", 0.5, 0.5, 0.1837], ["N", 0.6667, 0.8333, 0.1837], ["N", 0.5, 0.0, 0.1837], ["N", 0.6667, 0.3333, 0.1837], ["N", 0.8333, 0.6667, 0.1837], ["N", 0.8333, 0.1667, 0.1837], ["Ga", 0.0, 0.5, 0.2264], ["Ga", 0.1667, 0.8333, 0.2264], ["Ga", 0.0, 0.0, 0.2264], ["Ga", 0.1667, 0.3333, 0.2264], ["Ga", 0.3333, 0.6667, 0.2264], ["Ga", 0.3333, 0.1667, 0.2264], ["Ga", 0.5, 0.5, 0.2264], ["Ga", 0.6667, 0.8333, 0.2264], ["Ga", 0.5, 0.0, 0.2264], ["Ga", 0.6667, 0.3333, 0.2264], ["Ga", 0.8333, 0.6667, 0.2264], ["Ga", 0.8333, 0.1667, 0.2264], ["N", 0.1667, 0.6667, 0.2403], ["N", 0.3333, 1.0, 0.2403], ["N", 0.1667, 0.1667, 0.2403], ["N", 0.3333, 0.5, 0.2403], ["N", 0.5, 0.8333, 0.2403], ["N", 0.5, 0.3333, 0.2403], ["N", 0.6667, 0.6667, 0.2403], ["N", 0.8333, 1.0, 0.2403], ["N", 0.6667, 0.1667, 0.2403], ["N", 0.8333, 0.5, 0.2403], ["N", 0.0, 0.8333, 0.2403], ["N", 1.0, 0.3333, 0.2403], ["H", 0.3333, 1.0, 0.2625], ["H", 0.1667, 0.1667, 0.2625], ["H", 0.3333, 0.5, 0.2625], ["H", 0.5, 0.8333, 0.2625], ["H", 0.6667, 0.6667, 0.2625], ["H", 0.6667, 0.1667, 0.2625], ["H", 0.8333, 0.5, 0.2625], ["H", 0.0, 0.8333, 0.2625], ["H", 1.0, 0.3333, 0.2625], ["O", 0.8397, 0.1794, 0.6497], ["Ti", 0.5239, 0.7254, 0.8254], ["O", 0.3754, 0.8603, 0.6999], ["O", 0.1856, 0.3563, 0.6528], ["O", 0.0414, 0.8742, 0.7464], ["O", 0.4912, 0.5568, 0.8618], ["O", 0.6024, 0.6304, 0.8099], ["Sm", 0.3297, 0.341, 0.9314], ["O", 0.8422, 0.0415, 0.8003], ["Sm", 0.4502, 0.3972, 0.8254], ["O", 0.7491, 0.5759, 0.7611], ["O", 0.8118, 0.6446, 0.9618], ["Sm", 0.2398, 0.9904, 0.9409], ["O", 0.6406, 0.8724, 0.8486], ["O", 0.3798, 0.6985, 0.9629], ["O", 0.7851, 0.2445, 0.77], ["O", 0.1154, 0.5721, 0.8903], ["Sm", 0.6306, 0.1418, 0.9353], ["O", 0.6541, 0.9794, 0.6933], ["Ti", 0.1287, 0.9062, 0.8175], ["Ti", 0.3318, 0.9852, 0.6737], ["O", 0.4916, 0.6818, 0.6961], ["O", 0.4814, 0.0136, 0.757], ["Sm", 0.2543, 0.3737, 0.7464], ["O", 0.1482, 0.7927, 0.9626], ["Sm", 0.8593, 0.9229, 0.8386], ["Ti", 0.3672, 0.0696, 0.8701], ["O", 0.3324, 0.1561, 0.6537], ["Ti", 0.5105, 0.672, 0.9416], ["O", 0.0876, 0.0033, 0.8479], ["O", 0.5303, 0.0929, 0.8867], ["Sm", 0.0775, 0.737, 0.875], ["O", 0.5768, 0.2886, 0.7493], ["O", 0.4764, 0.5506, 0.7461], ["O", 0.4103, 0.1872, 0.8394], ["O", 0.8024, 0.6998, 0.8531], ["O", 0.1935, 0.8665, 0.6505], ["O", 0.629, 0.124, 0.8151], ["O", 0.8148, 0.1475, 0.9584], ["O", 0.116, 0.1576, 0.7387], ["Ti", 0.4909, 0.3117, 0.6786], ["Ti", 0.4912, 0.8366, 0.6746], ["Sm", 0.1659, 0.6125, 0.7956], ["O", 0.4482, 0.9963, 0.9592], ["O", 0.4766, 0.9642, 0.649], ["O", 0.3642, 0.5786, 0.9143], ["Ti", 0.5752, 0.4509, 0.7476], ["O", 0.7808, 0.7972, 0.7289], ["Sm", 0.7391, 0.1384, 0.8648], ["O", 0.4944, 0.5178, 0.9594], ["O", 0.0365, 0.9902, 0.9582], ["O", 0.7137, 0.9928, 0.7492], ["O", 0.6713, 0.8436, 0.6515], ["O", 0.1713, 0.3373, 0.9596], ["Sm", 0.6972, 0.6922, 0.684], ["Sm", 0.9243, 0.9894, 0.7567], ["O", 0.6724, 0.327, 0.9584], ["O", 0.9859, 0.4857, 0.6514], ["Ti", 0.6608, 0.616, 0.8816], ["Sm", 0.2597, 0.5049, 0.8719], ["O", 0.0565, 0.7148, 0.8228], ["Sm", 0.4617, 0.1565, 0.7881], ["O", 0.9174, 0.4896, 0.7919], ["O", 0.9314, 0.0998, 0.8703], ["O", 0.8101, 0.2688, 0.9053], ["O", 0.3443, 0.33, 0.6986], ["O", 0.3223, 0.62, 0.8277], ["O", 0.9157, 0.7091, 0.9067], ["Sm", 0.2122, 0.6763, 0.9336], ["O", 0.6376, 0.3416, 0.6512], ["Ti", 0.8994, 0.7126, 0.7355], ["O", 0.2238, 0.3104, 0.8452], ["Ti", 0.3437, 0.5053, 0.6763], ["O", 0.904, 0.691, 0.6977], ["O", 0.4055, 0.3351, 0.7791], ["O", 0.3555, 0.6581, 0.6514], ["Ti", 0.6836, 0.0277, 0.7868], ["O", 0.2472, 0.9709, 0.7875], ["O", 0.2271, 0.9889, 0.7036], ["Sm", 0.2489, 0.8703, 0.7419], ["O", 0.7921, 0.6392, 0.6486], ["O", 0.5522, 0.8362, 0.7925], ["O", 0.0913, 0.4228, 0.7647], ["O", 0.8634, 0.3618, 0.7136], ["O", 0.3457, 0.1987, 0.9604], ["Ti", 0.128, 0.1697, 0.8703], ["O", 0.8674, 0.3236, 0.8404], ["Sm", 0.8526, 0.8236, 0.9371], ["Ti", 0.9385, 0.4292, 0.7527], ["O", 0.2126, 0.4678, 0.705], ["O", 0.6246, 0.4677, 0.7042], ["O", 0.6687, 0.8211, 0.9611], ["O", 0.2615, 0.9115, 0.8486], ["O", 0.3019, 0.7163, 0.7605], ["Sm", 0.5112, 0.7652, 0.7446], ["O", 0.6541, 0.7313, 0.9097], ["O", 0.9488, 0.8628, 0.8009], ["O", 0.9681, 0.0027, 0.6538], ["O", 0.0161, 0.619, 0.7445], ["O", 0.6366, 0.4643, 0.8997], ["Sm", 0.0158, 0.3499, 0.6812], ["O", 0.1524, 0.3034, 0.9001], ["O", 0.0057, 0.4912, 0.9545], ["O", 0.9403, 0.1315, 0.698], ["O", 0.6566, 0.3922, 0.8145], ["O", 0.2656, 0.1353, 0.8956], ["Sm", 0.1443, 0.1224, 0.691], ["Ti", 0.8183, 0.0307, 0.6697], ["Sm", 0.8175, 0.6245, 0.8079], ["O", 0.5016, 0.1678, 0.6941], ["Sm", 0.9898, 0.2995, 0.932], ["O", 0.4867, 0.4879, 0.654], ["Ti", 0.7763, 0.3214, 0.809], ["Sm", 0.8155, 0.5003, 0.9299], ["O", 0.2421, 0.8591, 0.9061], ["Sm", 0.8246, 0.4949, 0.676], ["Sm", 0.6462, 0.1469, 0.7264]]}, "structure_after_r2scan": {"lattice_angstrom": [[9.567, 5.524, 0.0], [-9.567, 5.524, 0.0], [0.0, 0.0, 45.896]], "sites_fractional": [["Ga", 0.0061, 0.5001, 0.6106], ["Ga", 0.1701, 0.8361, 0.611], ["Ga", 0.9958, 0.9967, 0.6133], ["Ga", 0.1719, 0.3338, 0.6128], ["Ga", 0.3358, 0.6645, 0.6112], ["Ga", 0.3351, 0.1653, 0.6106], ["Ga", 0.5028, 0.5005, 0.6114], ["Ga", 0.6672, 0.8327, 0.6091], ["Ga", 0.5009, 0.9971, 0.6087], ["Ga", 0.6668, 0.3352, 0.6094], ["Ga", 0.8335, 0.6662, 0.6085], ["Ga", 0.8356, 0.1709, 0.6093], ["N", 0.1709, 0.669, 0.5977], ["N", 0.3364, 0.0017, 0.5961], ["N", 0.1653, 0.1635, 0.599], ["N", 0.3347, 0.498, 0.5972], ["N", 0.5002, 0.8303, 0.596], ["N", 0.4989, 0.3333, 0.5965], ["N", 0.6655, 0.6661, 0.5961], ["N", 0.8343, 0.0019, 0.5969], ["N", 0.6673, 0.1675, 0.5969], ["N", 0.838, 0.4991, 0.5965], ["N", 0.0027, 0.8361, 0.5974], ["N", 0.0061, 0.3334, 0.5971], ["Ga", 0.1676, 0.6673, 0.555], ["Ga", 0.3335, 0.0004, 0.5543], ["Ga", 0.166, 0.1662, 0.5557], ["Ga", 0.3334, 0.4995, 0.555], ["Ga", 0.4996, 0.8323, 0.5541], ["Ga", 0.4994, 0.3335, 0.5545], ["Ga", 0.6657, 0.6661, 0.5542], ["Ga", 0.834, 0.0002, 0.5546], ["Ga", 0.6667, 0.1668, 0.5543], ["Ga", 0.8343, 0.4998, 0.5544], ["Ga", 0.001, 0.8347, 0.5549], ["Ga", 0.0017, 0.3337, 0.5547], ["N", 0.0, 0.5, 0.5408], ["N", 0.1667, 0.8333, 0.5408], ["N", 0.0, 0.0, 0.5408], ["N", 0.1667, 0.3333, 0.5408], ["N", 0.3333, 0.6667, 0.5408], ["N", 0.3333, 0.1667, 0.5408], ["N", 0.5, 0.5, 0.5408], ["N", 0.6667, 0.8333, 0.5408], ["N", 0.5, 0.0, 0.5408], ["N", 0.6667, 0.3333, 0.5408], ["N", 0.8333, 0.6667, 0.5408], ["N", 0.8333, 0.1667, 0.5408], ["Ga", 0.0, 0.5, 0.4982], ["Ga", 0.1667, 0.8333, 0.4982], ["Ga", 0.0, 0.0, 0.4982], ["Ga", 0.1667, 0.3333, 0.4982], ["Ga", 0.3333, 0.6667, 0.4982], ["Ga", 0.3333, 0.1667, 0.4982], ["Ga", 0.5, 0.5, 0.4982], ["Ga", 0.6667, 0.8333, 0.4982], ["Ga", 0.5, 0.0, 0.4982], ["Ga", 0.6667, 0.3333, 0.4982], ["Ga", 0.8333, 0.6667, 0.4982], ["Ga", 0.8333, 0.1667, 0.4982], ["N", 0.1667, 0.6667, 0.4842], ["N", 0.3333, 1.0, 0.4842], ["N", 0.1667, 0.1667, 0.4842], ["N", 0.3333, 0.5, 0.4842], ["N", 0.5, 0.8333, 0.4842], ["N", 0.5, 0.3333, 0.4842], ["N", 0.6667, 0.6667, 0.4842], ["N", 0.8333, 1.0, 0.4842], ["N", 0.6667, 0.1667, 0.4842], ["N", 0.8333, 0.5, 0.4842], ["N", 0.0, 0.8333, 0.4842], ["N", 1.0, 0.3333, 0.4842], ["Ga", 0.1667, 0.6667, 0.4416], ["Ga", 0.3333, 1.0, 0.4416], ["Ga", 0.1667, 0.1667, 0.4416], ["Ga", 0.3333, 0.5, 0.4416], ["Ga", 0.5, 0.8333, 0.4416], ["Ga", 0.5, 0.3333, 0.4416], ["Ga", 0.6667, 0.6667, 0.4416], ["Ga", 0.8333, 1.0, 0.4416], ["Ga", 0.6667, 0.1667, 0.4416], ["Ga", 0.8333, 0.5, 0.4416], ["Ga", 0.0, 0.8333, 0.4416], ["Ga", 1.0, 0.3333, 0.4416], ["N", 0.0, 0.5, 0.4276], ["N", 0.1667, 0.8333, 0.4276], ["N", 0.0, 0.0, 0.4276], ["N", 0.1667, 0.3333, 0.4276], ["N", 0.3333, 0.6667, 0.4276], ["N", 0.3333, 0.1667, 0.4276], ["N", 0.5, 0.5, 0.4276], ["N", 0.6667, 0.8333, 0.4276], ["N", 0.5, 0.0, 0.4276], ["N", 0.6667, 0.3333, 0.4276], ["N", 0.8333, 0.6667, 0.4276], ["N", 0.8333, 0.1667, 0.4276], ["Ga", 0.0, 0.5, 0.385], ["Ga", 0.1667, 0.8333, 0.385], ["Ga", 0.0, 0.0, 0.385], ["Ga", 0.1667, 0.3333, 0.385], ["Ga", 0.3333, 0.6667, 0.385], ["Ga", 0.3333, 0.1667, 0.385], ["Ga", 0.5, 0.5, 0.385], ["Ga", 0.6667, 0.8333, 0.385], ["Ga", 0.5, 0.0, 0.385], ["Ga", 0.6667, 0.3333, 0.385], ["Ga", 0.8333, 0.6667, 0.385], ["Ga", 0.8333, 0.1667, 0.385], ["N", 0.1667, 0.6667, 0.371], ["N", 0.3333, 1.0, 0.371], ["N", 0.1667, 0.1667, 0.371], ["N", 0.3333, 0.5, 0.371], ["N", 0.5, 0.8333, 0.371], ["N", 0.5, 0.3333, 0.371], ["N", 0.6667, 0.6667, 0.371], ["N", 0.8333, 1.0, 0.371], ["N", 0.6667, 0.1667, 0.371], ["N", 0.8333, 0.5, 0.371], ["N", 0.0, 0.8333, 0.371], ["N", 1.0, 0.3333, 0.371], ["H", 0.3333, 1.0, 0.3488], ["H", 0.1667, 0.1667, 0.3488], ["H", 0.3333, 0.5, 0.3488], ["H", 0.5, 0.8333, 0.3488], ["H", 0.6667, 0.6667, 0.3488], ["H", 0.6667, 0.1667, 0.3488], ["H", 0.8333, 0.5, 0.3488], ["H", 0.0, 0.8333, 0.3488], ["H", 1.0, 0.3333, 0.3488], ["Ga", 0.9982, 0.4976, 0.9977], ["Ga", 0.1569, 0.8255, 0.0024], ["Ga", 0.007, 0.0039, 0.9998], ["Ga", 0.1682, 0.3356, 0.9992], ["Ga", 0.3372, 0.6687, 0.0039], ["Ga", 0.3368, 0.1772, 0.0016], ["Ga", 0.502, 0.5048, 0.0012], ["Ga", 0.6657, 0.8368, 0.0023], ["Ga", 0.4826, 0.9927, 0.9999], ["Ga", 0.6647, 0.3312, 0.9996], ["Ga", 0.8295, 0.6623, 0.0017], ["Ga", 0.8303, 0.1619, 0.9994], ["N", 0.1643, 0.661, 0.0144], ["N", 0.3228, 0.0007, 0.0147], ["N", 0.1675, 0.171, 0.0146], ["N", 0.3338, 0.4997, 0.015], ["N", 0.5008, 0.8391, 0.0158], ["N", 0.5052, 0.3404, 0.0147], ["N", 0.6656, 0.6691, 0.0152], ["N", 0.8374, 0.0008, 0.0139], ["N", 0.6597, 0.1602, 0.0128], ["N", 0.8337, 0.4962, 0.0137], ["N", 0.9939, 0.8316, 0.0151], ["N", 0.9974, 0.3317, 0.0128], ["Ga", 0.1653, 0.665, 0.0568], ["Ga", 0.3321, 0.0003, 0.0568], ["Ga", 0.1664, 0.1673, 0.0566], ["Ga", 0.3331, 0.4989, 0.057], ["Ga", 0.5007, 0.8351, 0.0575], ["Ga", 0.5013, 0.3346, 0.0569], ["Ga", 0.6665, 0.6668, 0.0571], ["Ga", 0.8347, 0.0006, 0.0564], ["Ga", 0.6657, 0.1655, 0.0557], ["Ga", 0.8338, 0.4991, 0.0562], ["Ga", 0.9989, 0.8336, 0.0569], ["Ga", 0.9998, 0.3335, 0.0556], ["N", 0.0, 0.5, 0.0705], ["N", 0.1667, 0.8333, 0.0705], ["N", 0.0, 0.0, 0.0705], ["N", 0.1667, 0.3333, 0.0705], ["N", 0.3333, 0.6667, 0.0705], ["N", 0.3333, 0.1667, 0.0705], ["N", 0.5, 0.5, 0.0705], ["N", 0.6667, 0.8333, 0.0705], ["N", 0.5, 0.0, 0.0705], ["N", 0.6667, 0.3333, 0.0705], ["N", 0.8333, 0.6667, 0.0705], ["N", 0.8333, 0.1667, 0.0705], ["Ga", 0.0, 0.5, 0.1132], ["Ga", 0.1667, 0.8333, 0.1132], ["Ga", 0.0, 0.0, 0.1132], ["Ga", 0.1667, 0.3333, 0.1132], ["Ga", 0.3333, 0.6667, 0.1132], ["Ga", 0.3333, 0.1667, 0.1132], ["Ga", 0.5, 0.5, 0.1132], ["Ga", 0.6667, 0.8333, 0.1132], ["Ga", 0.5, 0.0, 0.1132], ["Ga", 0.6667, 0.3333, 0.1132], ["Ga", 0.8333, 0.6667, 0.1132], ["Ga", 0.8333, 0.1667, 0.1132], ["N", 0.1667, 0.6667, 0.1271], ["N", 0.3333, 1.0, 0.1271], ["N", 0.1667, 0.1667, 0.1271], ["N", 0.3333, 0.5, 0.1271], ["N", 0.5, 0.8333, 0.1271], ["N", 0.5, 0.3333, 0.1271], ["N", 0.6667, 0.6667, 0.1271], ["N", 0.8333, 1.0, 0.1271], ["N", 0.6667, 0.1667, 0.1271], ["N", 0.8333, 0.5, 0.1271], ["N", 0.0, 0.8333, 0.1271], ["N", 1.0, 0.3333, 0.1271], ["Ga", 0.1667, 0.6667, 0.1698], ["Ga", 0.3333, 1.0, 0.1698], ["Ga", 0.1667, 0.1667, 0.1698], ["Ga", 0.3333, 0.5, 0.1698], ["Ga", 0.5, 0.8333, 0.1698], ["Ga", 0.5, 0.3333, 0.1698], ["Ga", 0.6667, 0.6667, 0.1698], ["Ga", 0.8333, 1.0, 0.1698], ["Ga", 0.6667, 0.1667, 0.1698], ["Ga", 0.8333, 0.5, 0.1698], ["Ga", 0.0, 0.8333, 0.1698], ["Ga", 1.0, 0.3333, 0.1698], ["N", 0.0, 0.5, 0.1837], ["N", 0.1667, 0.8333, 0.1837], ["N", 0.0, 0.0, 0.1837], ["N", 0.1667, 0.3333, 0.1837], ["N", 0.3333, 0.6667, 0.1837], ["N", 0.3333, 0.1667, 0.1837], ["N", 0.5, 0.5, 0.1837], ["N", 0.6667, 0.8333, 0.1837], ["N", 0.5, 0.0, 0.1837], ["N", 0.6667, 0.3333, 0.1837], ["N", 0.8333, 0.6667, 0.1837], ["N", 0.8333, 0.1667, 0.1837], ["Ga", 0.0, 0.5, 0.2264], ["Ga", 0.1667, 0.8333, 0.2264], ["Ga", 0.0, 0.0, 0.2264], ["Ga", 0.1667, 0.3333, 0.2264], ["Ga", 0.3333, 0.6667, 0.2264], ["Ga", 0.3333, 0.1667, 0.2264], ["Ga", 0.5, 0.5, 0.2264], ["Ga", 0.6667, 0.8333, 0.2264], ["Ga", 0.5, 0.0, 0.2264], ["Ga", 0.6667, 0.3333, 0.2264], ["Ga", 0.8333, 0.6667, 0.2264], ["Ga", 0.8333, 0.1667, 0.2264], ["N", 0.1667, 0.6667, 0.2403], ["N", 0.3333, 1.0, 0.2403], ["N", 0.1667, 0.1667, 0.2403], ["N", 0.3333, 0.5, 0.2403], ["N", 0.5, 0.8333, 0.2403], ["N", 0.5, 0.3333, 0.2403], ["N", 0.6667, 0.6667, 0.2403], ["N", 0.8333, 1.0, 0.2403], ["N", 0.6667, 0.1667, 0.2403], ["N", 0.8333, 0.5, 0.2403], ["N", 0.0, 0.8333, 0.2403], ["N", 1.0, 0.3333, 0.2403], ["H", 0.3333, 1.0, 0.2625], ["H", 0.1667, 0.1667, 0.2625], ["H", 0.3333, 0.5, 0.2625], ["H", 0.5, 0.8333, 0.2625], ["H", 0.6667, 0.6667, 0.2625], ["H", 0.6667, 0.1667, 0.2625], ["H", 0.8333, 0.5, 0.2625], ["H", 0.0, 0.8333, 0.2625], ["H", 1.0, 0.3333, 0.2625], ["O", 0.8403, 0.1819, 0.6503], ["Ti", 0.5227, 0.7256, 0.8277], ["O", 0.3809, 0.8599, 0.6974], ["O", 0.1928, 0.345, 0.6535], ["O", 0.0608, 0.9018, 0.7438], ["O", 0.4936, 0.5827, 0.8617], ["O", 0.5947, 0.6304, 0.8088], ["Sm", 0.3514, 0.3543, 0.9294], ["O", 0.8442, 0.0606, 0.8017], ["Sm", 0.4486, 0.3937, 0.8297], ["O", 0.7773, 0.5592, 0.756], ["O", 0.8071, 0.6419, 0.9623], ["Sm", 0.2336, 0.0013, 0.942], ["O", 0.6379, 0.8801, 0.8502], ["O", 0.3737, 0.6978, 0.9646], ["O", 0.7829, 0.2634, 0.7697], ["O", 0.0898, 0.563, 0.8931], ["Sm", 0.6256, 0.1226, 0.9376], ["O", 0.6568, 0.9589, 0.6947], ["Ti", 0.1292, 0.9075, 0.818], ["Ti", 0.3446, 0.988, 0.6719], ["O", 0.4995, 0.6744, 0.6952], ["O", 0.4982, 0.0188, 0.7583], ["Sm", 0.2666, 0.3894, 0.7534], ["O", 0.1282, 0.7942, 0.9633], ["Sm", 0.8612, 0.9329, 0.8388], ["Ti", 0.3504, 0.0489, 0.8722], ["O", 0.3487, 0.1611, 0.6514], ["Ti", 0.5043, 0.6806, 0.9424], ["O", 0.0915, 0.0013, 0.8502], ["O", 0.5121, 0.0722, 0.8895], ["Sm", 0.0486, 0.7279, 0.8742], ["O", 0.5478, 0.2843, 0.7473], ["O", 0.5014, 0.5408, 0.7472], ["O", 0.4086, 0.1741, 0.8426], ["O", 0.7921, 0.6996, 0.8521], ["O", 0.1993, 0.8692, 0.65], ["O", 0.6302, 0.1291, 0.8158], ["O", 0.8223, 0.147, 0.9591], ["O", 0.1315, 0.1832, 0.7366], ["Ti", 0.5067, 0.3128, 0.6739], ["Ti", 0.492, 0.8262, 0.6727], ["Sm", 0.1776, 0.6445, 0.7943], ["O", 0.4295, 0.9803, 0.9608], ["O", 0.4881, 0.9651, 0.6483], ["O", 0.3614, 0.5923, 0.9146], ["Ti", 0.6048, 0.4598, 0.7387], ["O", 0.7837, 0.7918, 0.7328], ["Sm", 0.7217, 0.1308, 0.865], ["O", 0.5011, 0.5332, 0.9603], ["O", 0.0349, 0.0031, 0.9597], ["O", 0.7271, 0.0053, 0.75], ["O", 0.6715, 0.8468, 0.6496], ["O", 0.1801, 0.3488, 0.9597], ["Sm", 0.7189, 0.7104, 0.6825], ["Sm", 0.9384, 0.0121, 0.7572], ["O", 0.661, 0.3159, 0.9596], ["O", 0.0139, 0.4901, 0.6504], ["Ti", 0.6617, 0.629, 0.8836], ["Sm", 0.2504, 0.5124, 0.8717], ["O", 0.0397, 0.7187, 0.8236], ["Sm", 0.4539, 0.1564, 0.7896], ["O", 0.9236, 0.4977, 0.795], ["O", 0.9337, 0.1008, 0.8747], ["O", 0.7949, 0.2761, 0.9066], ["O", 0.3717, 0.341, 0.6957], ["O", 0.3243, 0.6326, 0.8276], ["O", 0.8702, 0.6949, 0.9044], ["Sm", 0.2056, 0.6837, 0.9349], ["O", 0.6592, 0.352, 0.6488], ["Ti", 0.9229, 0.7325, 0.7356], ["O", 0.2189, 0.3102, 0.8472], ["Ti", 0.3582, 0.4973, 0.6768], ["O", 0.9288, 0.713, 0.6979], ["O", 0.3508, 0.2993, 0.7885], ["O", 0.3631, 0.6565, 0.6509], ["Ti", 0.677, 0.0291, 0.7872], ["O", 0.2498, 0.9344, 0.7888], ["O", 0.25, 0.0026, 0.7024], ["Sm", 0.2621, 0.8681, 0.7396], ["O", 0.8189, 0.6597, 0.6472], ["O", 0.5612, 0.8429, 0.7938], ["O", 0.0852, 0.4326, 0.7654], ["O", 0.8758, 0.3822, 0.7153], ["O", 0.355, 0.2115, 0.9621], ["Ti", 0.1299, 0.1713, 0.8728], ["O", 0.862, 0.328, 0.8426], ["Sm", 0.8457, 0.8284, 0.9387], ["Ti", 0.9368, 0.4462, 0.755], ["O", 0.2327, 0.4687, 0.7056], ["O", 0.6488, 0.4773, 0.6989], ["O", 0.6607, 0.8322, 0.9619], ["O", 0.2557, 0.8962, 0.8484], ["O", 0.3239, 0.7074, 0.7574], ["Sm", 0.5421, 0.77, 0.7436], ["O", 0.6461, 0.7443, 0.91], ["O", 0.9584, 0.8799, 0.7994], ["O", 0.9652, 0.0003, 0.6535], ["O", 0.044, 0.6506, 0.7489], ["O", 0.5988, 0.4625, 0.9013], ["Sm", 0.0272, 0.3516, 0.6843], ["O", 0.1616, 0.3113, 0.9009], ["O", 0.9997, 0.493, 0.956], ["O", 0.9334, 0.1215, 0.6993], ["O", 0.6521, 0.3902, 0.8135], ["O", 0.2642, 0.1384, 0.8969], ["Sm", 0.1575, 0.1318, 0.69], ["Ti", 0.8178, 0.0302, 0.6693], ["Sm", 0.8086, 0.6285, 0.8051], ["O", 0.5185, 0.172, 0.6906], ["Sm", 0.9939, 0.3063, 0.931], ["O", 0.5028, 0.4918, 0.6518], ["Ti", 0.7787, 0.3269, 0.8098], ["Sm", 0.7982, 0.4844, 0.9285], ["O", 0.2204, 0.864, 0.9048], ["Sm", 0.8528, 0.5128, 0.6739], ["Sm", 0.6582, 0.1525, 0.7254]]}, "definitions": "The barrier for holes is the channel's valence edge less the insulator's, and that for electrons is the insulator's conduction edge less the channel's. By our own rule, the glass's valence edge passes over one filled level for every 20 anions, which in oxides usually puts it 0.2 to 0.7 eV under the highest, and with nitrogen can put it further. Its conduction edge passes over up to as many empty levels that are spread over fewer than ten atoms.", "run_times": ["r²SCAN and HSE06 on the channel's crystal in our DFT code (4 atoms): 11 s on 16 vCPUs (Intel Xeon).", "melt, quench and vibrations of the glass with PET-MAD, 6 runs (100 atoms): 1,470 to 1,981 s each on 4 vCPUs (AMD EPYC).", "r²SCAN relaxation of the glass in our DFT code, 6 runs (100 atoms): 334 to 703 s each on 16 vCPUs (Intel Xeon).", "levels of the glass in our DFT code, once with HSE06 and twice with dielectric-dependent PBE0, 6 runs (100 atoms): 313 to 449 s each on 16 vCPUs (AMD EPYC, Intel Xeon).", "melt and quench of the insulator on the channel with PET-MAD, 10 runs (285 atoms): 716 to 1,649 s each on 16 vCPUs (AMD EPYC, Intel Xeon).", "r²SCAN relaxation of the stack in our DFT code, 10 runs (375 atoms): 560 to 1,437 s each on 16 vCPUs (AMD EPYC, Intel Xeon)."]}